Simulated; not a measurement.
{"formula": "Gd3Sb5O12", "space_group": "I-43m", "property": "magnetic ground state among collinear orders", "method": {"name": "r²SCAN", "program": "dft", "known_error": "On compounds whose moments are Gd's in our tests, it told rightly whether a magnet has a net moment or is an antiferromagnet in 74 of 88, and gave a net moment to 14 of the 68 antiferromagnets. Its competing phases and elements may have used any of our builds. Put on one zero, their energies agreed within 0.13 meV per atom in nine of ten, but about one magnetic run in fifty ended in another state."}, "notes": ["The moments are spins alone, and a site's is that within a sphere whose radius is about 0.4 of its atom's shortest bond.", "The values with spin–orbit coupling rest on a further run, with no atom moved and the spins started along c. All the others leave it out.", "The gap in r²SCAN is typically 20 to 30% too narrow, by our tests."], "caution": "Some of these results are doubtful; see the notes after them.", "values": {"magnetic_order": "ferrimagnetic", "kind_of_order_is_decided_in_this_method": false, "net_moment_μB_per_formula_unit": 7.0, "magnetisation_T": 0.25, "site_moments_μB": {"Gd": [6.86, -6.86]}, "with_spin_orbit": {"sizes_of_spin_moments_μB": {"Gd": 6.83}, "net_spin_moment_μB_per_formula_unit": 6.97}, "without_it_on_the_same_k_points": {"sizes_of_spin_moments_μB": {"Gd": 6.86}, "net_spin_moment_μB_per_formula_unit": 7.0}, "list_of_orders": [{"order": "spins opposed in all of the Gd–Gd pairs at 3.85 Å and none at 5.44 Å", "energy_meV_per_magnetic_atom": -1.1}, {"order": "the ground state's order (spins opposed in 2/3 of the Gd–Gd pairs at 3.85 Å and none at 5.44 Å)", "energy_meV_per_magnetic_atom": -0.8}, {"order": "spins opposed in 2/3 of the Gd–Gd pairs at 3.85 Å and 1/3 at 5.44 Å", "energy_meV_per_magnetic_atom": -0.8}, {"order": "spins opposed in half of the Gd–Gd pairs at 3.85 Å and 2/3 at 5.44 Å", "energy_meV_per_magnetic_atom": -0.6}, {"order": "parallel spins", "energy_meV_per_magnetic_atom": 0}]}, "structure": {"cell": {"a": 10.886}, "sites": [["Gd", "12d", 0.25, 0.5, 0], ["Sb", "8c", 0.244, 0.244, 0.244], ["Sb", "12e", 0.2817, 0, 0], ["O", "24g", 0.0991, 0.0991, 0.3947], ["O", "24g", 0.1389, 0.1389, 0.6628]], "relaxed_in": "r²SCAN", "starting_structure": "a measured one from the Crystallography Open Database"}, "ground_state": {"method": "r²SCAN", "program": "dft", "energy_above_hull_meV_per_atom": 0}, "notes_on_the_results": {"notes": ["By their coarse meshes of k-points, the list's energies can be several meV off.", "The magnetic order is undecided, since the lowest states are too close to rank with confidence. One of them has opposed spins and no net moment, and the values are for another. Spins are opposed in 2/3 of the Gd–Gd pairs at 3.85 Å and in none at 5.44 Å.", "No state is clearly lower than this one, of those found from eight collinear starts. The list's distances and energies, per Gd, are from rougher runs with fewer k-points, on the structure relaxed from parallel spins. With the full k-points, and relaxed only where that promised a gain, this state lies 0.8 meV per Gd below parallel spins. Relaxing this order promised next to no gain, so its structure is the one to which the parallel start relaxed. The list leaves out further states, from −0.5 up."]}}